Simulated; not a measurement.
{"formula": "EuPt4In", "space_group": "F-43m", "property": "magnetic moments under pressure", "method": {"name": "r²SCAN, from cells of slightly less and more volume with the shape and atoms relaxed, at 0 K", "program": "dft", "known_error": "In our tests of r²SCAN on three strongly magnetic metals, the net moment's fall with pressure was within 12% of the measured one in two of them, but three times too small in YFe₂, and in 29 crystals whose d ln m/d ln V was 1 or more, another meta-GGA found no magnetic order in half, and typically differed by a factor of two in the rest."}, "notes": ["The values leave out spin–orbit coupling.", "The remaining notes are on the crystal's structure and ground state.", "r²SCAN puts Eu's filled 4f levels too high, which narrows the gap of a compound of divalent Eu or closes it, and its volume can be 5% too small. It also binds trivalent Eu too weakly, by about 0.6 eV for each Eu atom beyond its usual error, in our test against measurement.", "r²SCAN can choose the wrong magnetic order in a metal."], "caution": "The crystal's structure or ground state is in some doubt; see the notes after the results.", "structure": {"cell": {"a": 7.64}, "sites": [["Eu", "4a", 0, 0, 0], ["Pt", "16e", 0.6244, 0.6244, 0.6244], ["In", "4c", 0.25, 0.25, 0.25]], "relaxed_in": "r²SCAN", "starting_structure": "a calculated one from the Materials Project"}, "values": {"log_moment_slope_with_log_volume": 0.04, "hydrostatic_bulk_modulus_GPa": 160}, "ground_state": {"method": "r²SCAN", "program": "dft", "energy_above_hull_meV_per_atom": 13, "magnetic_order": "ferromagnetic"}, "notes_on_the_results": {"notes": ["With 2% less and more volume (steps of 0.02 in ln V), and the shape and atoms relaxed, in the same magnetic order, the pressure changes by +3.38 and −3.03 GPa, which is a bulk modulus of 160 GPa.", "The integral of the spin density's size, which is 1.18 μB per atom, changes by −0.09% when squeezed and by +0.09% when stretched, so d ln m/d ln V is 0.04. The net moment changes by −0.007 and +0.008 μB per formula unit.", "The remaining notes are on the crystal's structure and ground state.", "Spin–orbit coupling takes the ground state's density of states at the Fermi level from 0.58 to 0.85 per eV per atom. So large a change may come from a sharp peak, and is then unreliable."]}, "run_times": {"this_property": ["r²SCAN relaxation in a fixed cell, 3 runs (6 atoms, 9×9×9 k-mesh, spin-polarised): from 9 s (1 step) to 13 s (2 steps) on 16 vCPUs (AMD EPYC), summing to 34 s."]}}